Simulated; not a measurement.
{"title": "SiH₂Br₂(g) → SiH₂Br* + Br*, at whichever two nearby dimer atoms give the lowest path (bare Ge and bare Ge) on Ge(001)-2×1", "sort": "dissociative adsorption", "process": "epitaxy on Ge from the vapour, or its doping, pretreatment or contamination", "equation": "SiH₂Br₂(g) → SiH₂Br* + Br*", "surface": "Ge(001)-2×1: rows of dimers, eight to a cell. It is clean. The site is whichever two nearby dimer atoms give the lowest path (Ge and Ge), which are bare. In the equation, * marks a group on the surface.", "molecules": ["dibromosilane"], "series": [{"series": "dissociative adsorption, as the reaction changes (crystal: Ge; face: (001)-2×1; cover of the other sites: none; at whichever two nearby dimer atoms give the lowest path (bare Ge and bare Ge))", "what_changes": "the reaction", "here": "SiH₂Br₂(g) → SiH₂Br* + Br*"}, {"series": "dissociative adsorption, as the crystal changes (reaction: SiH₂Br₂(g) → SiH₂Br* + Br*; face: (001)-2×1; cover of the other sites: none; site: whichever two nearby dimer atoms give the lowest path)", "what_changes": "the crystal", "here": "Ge, at whichever two nearby dimer atoms give the lowest path (bare Ge and bare Ge)"}], "method": {"slab": "The slab has 7 atomic layers, and was built at the bulk's r²SCAN+rVV10 lattice constants. Its lowest two layers are held, as is the underside's ending of H. The top's reconstruction and cover were chosen, and weren't tested against others. For this record DFT relaxed all but the 64 held atoms of the slab's 144 (Ge₁₁₂H₃₂), in a periodic cell of 16.00 by 16.00 Å at 90° (2.56 nm²) that is 27.5 Å high.", "dft": "Plane-wave PAW DFT in our DFT code, with a cutoff of 510 eV (around which the plane waves fade out), the single k-point (0.25, 0.25), Gaussian smearing of 0.02 eV and a dipole correction. Each gas is one molecule in a box, at the same cutoff. Structures were converged on r²SCAN+rVV10's own forces, to 0.03 eV/Å unless a doubt says otherwise, by our optimiser, in which a learned potential only chooses the next point. Each energy is then a single point with a search for lower electronic states, magnetic ones included. The values in HSE06-D3(BJ), rev-vdW-DF2 and RPBE are such single points on r²SCAN+rVV10's structures, and not those methods' own minima or saddles. RPBE has no dispersion term, so can put a state that dispersion binds, as it does a large adsorbed molecule, far too high.", "search": "Paths were searched with the potential PET-MAD (PET-MAD-S 1.6, learned from r²SCAN without spin), with D3(BJ) added. From 10 choices of reacting atoms it relaxed 144 poses with the bonds half made, tried to climb from 21 of them to saddles, and drove the bonds from 10 other starts, and found 6 paths, repeats included. The choices were of these sorts: the two halves go to the two atoms of one dimer; the two halves go to neighbouring atoms of two dimers in one row; the two halves go to facing atoms of two dimer rows; the two halves go to opposite ends of two neighbouring dimers. One of the lowest paths was then tried in DFT. A lower path, or another reaction altogether, may exist. Any barrier between the gas and the path's start wasn't searched for in DFT. For the adsorbed gas, DFT also began from a like step's form, with this step's elements put in and relaxed on a learned potential.", "zero_point_terms": "They are harmonic, from the vibrations of 13 atoms at and around the reacting bonds, with all the others held. Each is for r²SCAN+rVV10's own states, and needn't suit a method whose value is between others.", "warnings": "The optimiser's points go through the program's interface for dynamics, which can warn of a trajectory's energy whenever the search jumps to an unrelated structure. A real change of electronic state at a given structure shows against its single point, and is then listed as a doubt."}, "known_errors": ["This sort of step missed our check against measurements. Against 3 measured activation energies of hydrides' and HCl's sticking on Si(001) and Ge(001), with zero-point terms added and the lowest of our mechanisms for each, r²SCAN+rVV10 was off by 0.33 eV on average (98% of their mean size), and too low in each. On the same structures the error was 0.26 eV (77%) in HSE06-D3(BJ), 0.21 eV (62%) in rev-vdW-DF2, 0.19 eV (57%) in RPBE. An apparent activation energy of sticking is only a rough measure of the saddle's energy from the gas.", "In 94 random steps of this kind, a second search with two to four times the tries found a path more than 0.1 eV lower, or one with no barrier, in 6, where barriers averaged 1.0 eV. Six slower ones hadn't ended, and neither search can find a mechanism that wasn't among its routes.", "On our structures, mostly of non-metals, VASP's single points repeated 133 of r²SCAN+rVV10's barriers to 0.008 eV on average (1% of their mean size), and 159 reaction energies to 0.012 eV (1%). A finer k-mesh moved such values by under 0.01 eV on average (under 1%), and by 0.17 eV at most.", "Energies are electronic ones, extrapolated to no smearing, with no zero-point, thermal or entropy terms and no spin–orbit coupling. They hold for this slab and coverage, and the slab's size wasn't varied for this case."], "reacting_bonds": {"site_and_mechanism": "the two halves go to facing atoms of two dimer rows", "bonds_to_form": ["Si145–Ge10", "Br146–Ge11"], "bonds_to_break": ["Si145–Br146"]}, "outcome": "No barrier was found along this path. DFT followed it downhill to the reacted state. It starts 0.23 eV below the reactants apart, with the gas's nearest atom 3.3 Å from one of the surface's. The gas can also stay whole, as the adsorbed complex, and the barrier from that is unknown.", "values": [{"quantity": "barrier from the path's start to its end", "definition": "No saddle was found, in r²SCAN+rVV10. The other methods didn't test that.", "eV": {"r²SCAN+rVV10": 0.0}}, {"quantity": "adsorption energy", "definition": "The energy of the adsorbed complex less that of the reactants apart. It's negative where the gas binds, before it reacts. Only places near the reacting sites were searched.", "eV": {"r²SCAN+rVV10": -0.59, "HSE06-D3(BJ)": -0.79, "rev-vdW-DF2": -0.53, "RPBE": 0.21}, "agreement": "The slab's 3 methods with dispersion agree on the sign, and span 0.26 eV, or 44% of r²SCAN+rVV10's value. RPBE, without dispersion, has the opposite sign to r²SCAN+rVV10.", "zero_point_term_to_add_eV": {"r²SCAN+rVV10": 0.0}}, {"quantity": "reaction energy", "definition": "The energy of the path's end less that of the reactants apart. It's negative where the step releases energy. The product is the minimum in which this path ends, and may not be the lowest.", "eV": {"r²SCAN+rVV10": -1.54, "HSE06-D3(BJ)": -1.69, "rev-vdW-DF2": -1.3, "RPBE": -0.54}, "agreement": "The slab's 3 methods with dispersion agree on the sign, and span 0.39 eV, or 25% of r²SCAN+rVV10's value. RPBE, without dispersion, has the same sign as r²SCAN+rVV10.", "zero_point_term_to_add_eV": {"r²SCAN+rVV10": 0.01}}, {"quantity": "reaction energy to the lowest product found", "definition": "The same equation's energy, to the lowest product of a separate search over sites and conformers, which a learned potential proposed and DFT relaxed. No path to that product was calculated. This case's series take this value. Its route or site, before it relaxed: the two halves go to opposite ends of two neighbouring dimers. In it Ge11 is bonded to Br146, Ge23, Ge27 and Ge12; Ge16 is bonded to Si145, Ge28, Ge32 and Ge15; Si145 is bonded to H148, H149, Br147 and Ge16; Br146 is bonded to Ge11. It's also held by Ge12–Br147.", "eV": {"r²SCAN+rVV10": -1.65, "HSE06-D3(BJ)": -1.84, "rev-vdW-DF2": -1.4, "RPBE": -0.62}, "agreement": "The slab's 3 methods with dispersion agree on the sign, and span 0.44 eV, or 27% of r²SCAN+rVV10's value. RPBE, without dispersion, has the same sign as r²SCAN+rVV10."}], "states": {"about": "All of these are r²SCAN+rVV10's, unless a key names another method. An atom's number is its place in the cell, and a bonded neighbour is any atom within about 1.3 times the sum of the covalent radii, which at a saddle can be a mere contact. Energies count from the surface before the step, with any arriving gas far away. Stiff vibrations are the harmonic ones above 1300 cm⁻¹, of the atoms around the reacting bonds alone. Bader's charges are left out where their basins were doubtful, and on a slab with covalent bonds between like atoms, where their signs can mislead. Löwdin's are on another scale, and are too positive by the electrons that their orbitals miss, as their mean shows. A slab's gap and edges are those of the whole thin slab at its k-points, surface states and underside included, so they aren't the material's own. Those points omit Γ, so they can overstate even the slab's gap, and serve only to compare states. Where a molecule has no bound empty level, its LUMO is a state of its box. The dipole is the whole cell's, and is positive where its positive end is on top.", "in_order": [{"state": "the surface before the step", "is": "a minimum", "bonded_neighbours_Å": {"Ge10": "Ge22 2.53, Ge9 2.53, Ge26 2.53", "Ge11": "Ge27 2.44, Ge23 2.44, Ge12 2.53"}, "loewdin_charges_e": {"Ge10": -0.09, "Ge11": 0.2, "mean of all atoms": 0.03}, "gap_eV": {"r²SCAN+rVV10": 0.72, "HSE06-D3(BJ)": 1.07}, "band_edges_from_the_vacuum_eV": {"r²SCAN+rVV10": {"highest_filled": -5.14, "lowest_empty": -4.41}, "HSE06-D3(BJ)": {"highest_filled": -5.23, "lowest_empty": -4.15}}, "dipole_e_Å": -0.1}, {"state": "the arriving gas", "is": "a molecule of SiH₂Br₂", "lengths_Å": {"Si145–Br146": 2.2}, "stiff_vibrations_per_cm": [2257, 2273], "bonded_neighbours_Å": {"Si145": "H148 1.47, H149 1.47, Br146 2.20, Br147 2.20", "Br146": "Si145 2.20"}, "loewdin_charges_e": {"Si145": 0.82, "Br146": -0.19, "mean of all atoms": 0.06}, "homo_lumo_gap_eV": {"r²SCAN+rVV10": 6.38, "HSE06-D3(BJ)": 7.02}}, {"state": "the adsorbed complex", "is": "a minimum off the path, the lowest that was found with the gas whole, which may lie at another site", "energy_eV": -0.59, "lengths_Å": {"Si145–Br146": 2.19, "Br147–Ge10": 2.93, "H149–Ge26": 2.87}, "stiff_vibrations_per_cm": [2222, 2275], "bonded_neighbours_Å": {"Ge10": "Ge22 2.46, Ge26 2.46, Ge9 2.57, Br147 2.93", "Ge26": "Ge10 2.46, Ge41 2.47, Ge42 2.48, Ge14 2.53", "Si145": "H149 1.47, H148 1.48, Br146 2.19, Br147 2.26", "Br146": "Si145 2.19", "Br147": "Si145 2.26, Ge10 2.93", "H149": "Si145 1.47"}, "loewdin_charges_e": {"Ge10": 0.17, "Ge26": -0.01, "Si145": 0.78, "Br146": -0.13, "Br147": -0.08, "H149": -0.08, "mean of all atoms": 0.03}, "gap_eV": {"r²SCAN+rVV10": 0.73, "HSE06-D3(BJ)": 1.08}, "dipole_e_Å": 0.04, "other_bonds_since_the_reactants": "Ge10–Br147 formed"}, {"state": "the path's start", "is": "no minimum, but the point from which DFT's free relaxation began, as the potential's search placed it", "energy_eV": -0.23, "lengths_Å": {"Si145–Ge10": 4.24, "Br146–Ge11": 4.98, "Si145–Br146": 2.21}}, {"state": "the path's end", "is": "a minimum", "energy_eV": -1.54, "lengths_Å": {"Si145–Ge10": 2.39, "Br146–Ge11": 2.38, "Si145–Br146": 4.11}, "stiff_vibrations_per_cm": [2216, 2255], "bonded_neighbours_Å": {"Ge10": "Si145 2.39, Ge22 2.45, Ge26 2.47, Ge9 2.50", "Ge11": "Br146 2.38, Ge23 2.47, Ge27 2.47, Ge12 2.60", "Si145": "H149 1.48, H148 1.48, Br147 2.29, Ge10 2.39", "Br146": "Ge11 2.38"}, "loewdin_charges_e": {"Ge10": -0.04, "Ge11": 0.21, "Si145": 0.58, "Br146": -0.27, "mean of all atoms": 0.03}, "gap_eV": {"r²SCAN+rVV10": 0.61, "HSE06-D3(BJ)": 0.94}, "dipole_e_Å": -0.15, "other_bonds_since_the_reactants": "Ge6–Br147 formed"}]}, "structures": {"about": "Positions in Å of the reacting groups and the atoms that hold them, with the vacuum along +z. The slab is periodic in its plane, so two bonded atoms may be printed a cell apart. The minima and saddles are r²SCAN+rVV10's.", "the path's start": "Ge6 3.00 4.00 14.91; Ge9 0.99 8.00 14.90; Ge10 3.38 8.00 15.75; Ge11 9.00 8.00 14.91; Ge12 11.39 8.00 15.75; Ge22 3.92 6.13 14.13; Ge23 8.09 5.87 14.13; Ge26 3.92 9.87 14.13; Ge27 8.09 10.13 14.13; Si145 6.09 7.94 19.00; Br146 8.12 8.24 19.81; Br147 5.47 5.83 19.23; H148 5.16 8.78 19.77; H149 6.12 8.27 17.57", "the path's end": "Ge6 3.05 4.02 15.05; Ge9 0.77 7.99 14.86; Ge10 3.25 7.93 15.24; Ge11 8.82 8.00 15.27; Ge12 11.36 8.00 15.82; Ge22 3.92 5.99 13.90; Ge23 8.13 5.92 14.14; Ge26 3.98 10.00 14.10; Ge27 8.14 10.08 14.15; Si145 3.61 7.28 17.50; Br146 7.66 7.98 17.35; Br147 4.21 5.07 17.52; H148 2.35 7.32 18.28; H149 4.70 7.96 18.24"}, "run_times": ["relaxations with the learned potential PET-MAD and D3(BJ) (144 atoms): 27 s on 8 vCPUs (AMD EPYC).", "r²SCAN+rVV10 relaxation in our DFT code, with the learned potential PET-MAD choosing the steps, 11 runs (144 to 152 atoms): 70 to 2,000 s each on 16 vCPUs (AMD EPYC, AMD EPYC 9755, Intel Xeon).", "r²SCAN+rVV10 single point in our DFT code, with a search for lower electronic states, 12 runs (144 to 149 atoms): 153 to 1,573 s each on 16 vCPUs (AMD EPYC, AMD EPYC 9755, Intel Xeon, Intel Xeon 6975P-C, Intel Xeon Platinum 8488C).", "search for the step's paths with the learned potential PET-MAD and D3(BJ) (149 atoms): 4,688 s on 16 vCPUs (AMD EPYC).", "r²SCAN+rVV10 relaxation of a molecule in our DFT code, with the learned potential PET-MAD choosing the steps (5 atoms): 19 s on 8 vCPUs (AMD EPYC).", "r²SCAN+rVV10 single point of a molecule in our DFT code, with a search for lower electronic states (5 atoms): 18 s on 8 vCPUs (AMD EPYC).", "r²SCAN+rVV10 search for saddles and their ends in our DFT code, with the learned potential PET-MAD choosing the steps (149 atoms): 2,151 s on 16 vCPUs (Intel Xeon).", "rev-vdW-DF2 single point of a molecule in our DFT code, with a search for lower electronic states (5 atoms): 23 s on 8 vCPUs (Intel Xeon).", "RPBE single point of a molecule in our DFT code, with a search for lower electronic states (5 atoms): 11 s on 8 vCPUs (Intel Xeon).", "HSE06-D3(BJ) single point of a molecule in our DFT code, with a search for lower electronic states (5 atoms): 27 s on 8 vCPUs (Intel Xeon).", "rev-vdW-DF2 single point in our DFT code, with a search for lower electronic states, 2 runs (144 to 149 atoms): 159 to 370 s each on 16 vCPUs (AMD EPYC, Intel Xeon).", "RPBE single point in our DFT code, with a search for lower electronic states, 2 runs (144 to 149 atoms): 130 to 248 s each on 16 vCPUs (AMD EPYC).", "HSE06-D3(BJ) single point in our DFT code, with a search for lower electronic states (144 atoms): 44 s on one H200.", "rev-vdW-DF2 single points on 2 structures in our DFT code, with a search for lower electronic states (149 atoms): 815 s on 16 vCPUs (AMD EPYC 9755).", "RPBE single points on 2 structures in our DFT code, with a search for lower electronic states (149 atoms): 747 s on 16 vCPUs (AMD EPYC 9755).", "HSE06-D3(BJ) single points on 2 structures in our DFT code, with a search for lower electronic states (149 atoms): 85 s on one H100.", "r²SCAN+rVV10 force constants by finite differences in our DFT code, 3 runs (144 to 149 atoms): 1,836 to 5,314 s each on 16 vCPUs (AMD EPYC, AMD EPYC 9755).", "r²SCAN+rVV10 force constants by finite differences in our DFT code (5 atoms): 123 s on 8 vCPUs (Intel Xeon).", "search for the lowest product with the learned potential PET-MAD and D3(BJ) (149 atoms): 490 s on 16 vCPUs (AMD EPYC).", "a run of our DFT code that needed more memory (149 atoms): 770 s on 16 vCPUs (Intel Xeon 6975P-C).", "HSE06-D3(BJ) single point in our DFT code, with a search for lower electronic states (149 atoms): 39 s on one H100."]}